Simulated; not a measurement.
{"material": "amorphous As₃₀S₇₀", "nominal_atomic_percent": {"As": 30.0, "S": 70.0}, "how_its_cells_were_made": "A learned potential (a NEP) cooled 6 melts of about 100 atoms (starting temperature 1200 K) at 0.7 K/ps, under 0.3 GPa, and another, PET-MAD, annealed them. VASP, in r²SCAN+rVV10 without spin, then relaxed each glass's atoms and volume at 0 K. The melts were cooled under a load, which was chosen to bring six trial glasses near their measured densities. So fast a quench leaves more disorder than a real glass has, and the composition may really crystallise or unmix.", "cell": "Number 5 of 6. One cell's values scatter about the glass's.", "atoms_in_the_cell": {"As": 30, "S": 70}, "structure": {"method": "A learned potential's quench, last relaxed in r²SCAN+rVV10 by our DFT code.", "cubic_cell_side_angstrom": 13.692, "positions_angstrom": {"As": [[12.77, 6.21, 3.5], [3.04, 12.56, 11.14], [10.24, 4.18, 5.33], [7.15, 8.71, 13.68], [9.0, 1.41, 9.52], [3.79, 6.12, 8.58], [10.5, 13.14, 2.84], [6.67, 7.59, 8.09], [6.61, 11.83, 13.22], [10.16, 11.89, 9.94], [11.61, 8.14, 10.65], [7.21, 2.11, 2.56], [7.06, 12.37, 2.0], [1.9, 3.39, 8.24], [10.52, 0.71, 6.01], [2.57, 4.62, 4.22], [12.44, 3.68, 1.18], [7.33, 11.15, 7.89], [0.36, 0.57, 5.34], [4.96, 2.1, 5.31], [6.06, 1.79, 12.87], [4.32, 12.32, 6.38], [13.36, 10.19, 13.59], [12.3, 4.99, 10.27], [6.98, 4.71, 6.35], [2.57, 6.1, 1.53], [1.32, 8.52, 7.9], [3.48, 2.08, 10.65], [0.47, 0.75, 0.46], [2.67, 10.81, 0.71]], "S": [[0.62, 11.39, 1.56], [4.84, 8.24, 2.31], [0.0, 8.32, 3.25], [5.31, 9.97, 13.19], [12.18, 13.37, 13.41], [12.89, 9.5, 4.71], [12.24, 12.94, 5.6], [0.51, 10.19, 9.26], [8.91, 13.44, 1.21], [11.78, 13.47, 9.28], [9.5, 4.37, 3.15], [8.66, 6.27, 3.06], [1.24, 13.61, 7.49], [9.41, 5.23, 13.66], [5.42, 3.31, 7.2], [10.54, 10.8, 2.58], [2.86, 8.02, 9.45], [8.47, 10.4, 13.12], [3.94, 2.57, 12.84], [3.87, 11.42, 2.99], [0.08, 2.88, 13.26], [8.6, 3.03, 11.03], [1.7, 0.72, 10.93], [13.0, 11.98, 12.16], [2.1, 5.46, 7.27], [3.98, 10.57, 7.77], [8.67, 13.24, 10.87], [12.42, 4.85, 7.97], [4.92, 13.58, 10.63], [12.43, 10.45, 8.24], [1.69, 9.53, 12.75], [3.55, 12.66, 13.43], [13.25, 5.86, 1.31], [8.57, 3.05, 6.34], [9.09, 13.31, 4.6], [0.02, 1.25, 2.52], [11.17, 1.52, 10.12], [9.89, 7.21, 0.13], [10.87, 9.88, 4.37], [4.93, 6.98, 6.77], [11.42, 8.64, 8.42], [6.57, 3.14, 11.06], [7.64, 5.56, 8.36], [3.22, 0.34, 7.52], [5.75, 3.5, 3.74], [13.5, 6.88, 10.7], [8.1, 8.29, 6.45], [2.67, 9.62, 6.46], [13.38, 3.05, 7.79], [2.41, 5.77, 12.95], [10.06, 7.5, 2.24], [6.7, 8.84, 2.52], [3.75, 7.08, 12.28], [6.93, 3.32, 0.66], [11.4, 2.34, 4.68], [1.83, 4.01, 10.37], [11.03, 4.14, 13.08], [9.45, 11.88, 7.73], [4.94, 6.25, 1.77], [5.52, 5.9, 12.39], [10.38, 6.3, 10.27], [1.5, 12.37, 4.71], [2.73, 2.52, 5.04], [6.89, 7.11, 11.72], [2.47, 3.95, 2.05], [2.74, 13.03, 3.22], [5.68, 0.49, 2.11], [7.24, 10.07, 5.88], [0.33, 4.76, 4.7], [6.34, 13.05, 7.1]]}}, "density": {"method": "The volume that VASP's r²SCAN+rVV10 gave after the learned potential's quench.", "known_error": "It was about 4% under the measured density in 32 chalcogenide glasses and films.", "g_per_cm3": 2.91}, "thermal_conductivity": {"method": "Calculated by the harmonic theory of Allen and Feldman, in r²SCAN+rVV10 without spin, by our plane-wave PAW DFT code. That relaxed the cell's atoms again at its volume, to 0.003 eV/Å, and found its force constants by perturbation theory, at 300 eV and Γ. They were interpolated to 4×4×4 wavevectors. The long-ranged forces of the Born charges are left out in this cell, where the filled and empty levels at that k-point, which may be a defect's, lie within 0.5 eV, and the levels there are smeared by 0.05 eV. A mode's diffusivity sums its couplings to the others by the heat flux, and we gave that sum's delta function a Gaussian's standard deviation of 0.56 meV, which is four spacings of the lower half of the modes. The modes have Bose–Einstein statistics, and the structure is frozen at every temperature. Anharmonicity, the long free paths of sound waves, any electrons' heat and a film's interfaces are left out.", "known_error": "It usually reads low, and it failed its check on changes. For about 35 chalcogenide glasses and films at room temperature, it gave a median of about 0.75 of the measured value, and 0.6 to 1.15 for eight in ten. Most bulk selenides read about 0.7, as did Ge₂Sb₂Te₅, the best-measured film, while one laboratory's films and two Te-rich glasses mostly read high. It followed the changes among bulk Ge–Ga–Se glasses, but among like tellurides it did worse than assuming none. Other temperatures are unchecked, and many such glasses soften or crystallise below 600 K.", "at_300_k_w_per_m_k": 0.179, "along_x_y_and_z_at_300_k_w_per_m_k": [0.196, 0.206, 0.135], "by_temperature_w_per_m_k": {"100 K": 0.154, "150 K": 0.167, "200 K": 0.174, "250 K": 0.177, "300 K": 0.179, "400 K": 0.181, "500 K": 0.182, "600 K": 0.182}}, "run_times": ["r²SCAN+rVV10 relaxation, perturbation theory and Allen–Feldman sums in our DFT code (100 atoms): 537 s on 16 vCPUs (AMD EPYC)."]}